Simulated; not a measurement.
{"formula": "K2WBr2Cl4", "space_group": "I4/m", "property": "orbital make-up of the electronic states", "method": {"name": "r²SCAN+U+rVV10 (U = 3 eV on W), with Löwdin's projections of the states", "program": "our DFT code", "known_error": "In our tests on eleven compounds of Cr to Ni, VASP's U, which acts on other orbitals than our DFT code's, gave the d states 1 to 9 points more of the valence edge, in one made the lowest empty state another band's, and moved the d states' centre up by up to 0.4 eV and the anion's p down by up to 0.6 in the five where those were compared, while another choice of orbitals often changes a share by 10 to 60% of itself."}, "notes": ["Our DFT code projects the states on free atoms' orbitals, made orthogonal by Löwdin's method, and our own script averages over energy, so counts and shares are approximate.", "A shell's centre is the mean energy of the middle 80% of its filled states, over all its element's atoms, and its marks are the means around their 10% and 90% points. Its count includes its share of the bonds, so a formally empty shell has one too.", "Energies are from the valence-band top, and states are counted down to −17 eV. A shell may have gaps between its marks, so its centre is a mean and needn't be a level. Weight in a distant band can pull a mark far out, and the centre too.", "The U lowers the filled states of the shell that it acts on and raises the empty ones, so these figures depend on its size.", "The shares of the highest filled and the lowest empty state are means over any states that are degenerate with them. Those within 0.3 eV can differ, since a flatter band nearby can outweigh that state.", "The rest of the states lies in shells that aren't named, such as most elements' outer s, or in no orbital, as between the atoms. Most metals' empty p shells aren't projected on, so their neighbours' counts and shares take in part of that weight.", "These states are calculated without spin–orbit coupling, which would split Br 4p and W 5d.", "The remaining notes are on the crystal's structure and ground state.", "The magnetic orders were compared without spin–orbit coupling, which is strong on W, and can change which is lowest.", "r²SCAN+U+rVV10 can choose the wrong magnetic order, or give one to a crystal that really has none."], "caution": "The crystal's structure or ground state is in some doubt; see the notes after the results.", "structure": {"cell": {"a": 6.79, "c": 10.77}, "sites": [["K", "4d", 0, 0.5, 0.25], ["W", "2a", 0, 0, 0], ["Br", "4e", 0, 0, 0.2412], ["Cl", "8h", 0.184, 0.298, 0]], "relaxed_in": "r²SCAN+U+rVV10 (U = 3 eV on W)", "starting_structure": "a calculated one, made by putting other elements into a structure from the Materials Project or the Crystallography Open Database and relaxing it with the learned potential PET-OMat"}, "values": {"filled_shells": {"K 3p": {"electrons_per_atom": 6.0, "centre_eV": -12.21, "lower_mark_eV": -12.3, "upper_mark_eV": -12.2}, "W 5d": {"electrons_per_atom": 4.2, "centre_eV": null, "lower_mark_eV": null, "upper_mark_eV": -0.1}, "Br 4p": {"electrons_per_atom": 5.5, "centre_eV": -1.69, "lower_mark_eV": -3.4, "upper_mark_eV": -0.7}, "Cl 3p": {"electrons_per_atom": 5.5, "centre_eV": -2.45, "lower_mark_eV": -4.2, "upper_mark_eV": -1.0}}, "shares_within_0.3_eV_of_the_valence_band_top_percent": {"W 5d": 43, "Cl 3p": 28, "Br 4p": 26, "the rest": 3}, "shares_within_0.3_eV_of_the_conduction_band_bottom_percent": {"W 5d": 73, "Cl 3p": 24, "the rest": 3}, "shares_of_the_highest_filled_state_percent": {"W 5d": 41, "Br 4p": 30, "Cl 3p": 28, "the rest": 1}, "shares_of_the_lowest_empty_state_percent": {"W 5d": 76, "Cl 3p": 20, "the rest": 4}}, "ground_state": {"method": "r²SCAN+U+rVV10", "program": "our DFT code", "energy_above_hull_meV_per_atom": 0, "magnetic_order": "antiferromagnetic"}, "notes_on_the_results": {"notes": ["Part of W 5d lies far down, among the s bands, which pull its lower mark down to −7.9 eV, and can pull its centre too, which comes out at −3.18 eV, so neither is given as a value.", "The highest energy at which K 3p holds most of the states is −12.15 eV, and the next band begins 7.10 eV above that.", "The remaining notes are on the crystal's structure and ground state.", "The electrons with a U may settle in several states, and this is the lowest that a search found in this cell.", "The gap in r²SCAN+U+rVV10 may be too narrow, but a U on Mo or W can also open a gap in a crystal that is really a metal."]}, "run_times": {"this_property": ["Our DFT code, r²SCAN+U+rVV10 single point with density of states (18 atoms, 48 k-points, 384-point k-mesh for the density of states, spin-polarised): 66 s on 16 vCPUs (Intel Xeon)."]}}